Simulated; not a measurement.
{"formula": "Bi2Ti2O7", "space_group": "Fd-3m", "property": "relaxed structure and formation energy", "method": {"name": "r²SCAN", "program": "dft", "known_error": "On oxides and halides in our tests, it missed measured formation enthalpies by 0.07 eV per atom and volumes by 1% on average. Its competing phases and elements may have used any of our builds. Put on one zero, their energies agreed within 0.13 meV per atom in nine of ten, but about one magnetic run in fifty ended in another state."}, "notes": ["A learned potential took the relaxation's first steps, and DFT finished it. No distortion of lower symmetry was looked for, except any that an order of spins or orbitals brings, so the crystal may be unstable against one.", "The values with spin–orbit coupling rest on a further run, with no atom moved. All the others leave it out. In our tests on four compounds of Pb, formation energies lay 0.12 eV per atom below measured enthalpies on average without the coupling, and 0.03 below with it.", "The hull is built from a list of measured and predicted phases of these elements, in the same method. Most of those were relaxed by a learned potential and then loosely by DFT, which in a few left the potential's cell as it was.", "In our tests the cohesive energies of 22 transition metals missed by 0.4 eV per atom on average, and a compound carries its elements' errors in proportion.", "Without spin–orbit coupling, which lowers free atoms of Tl, Pb, Bi and Po, the cohesive energy is too high.", "A label such as O1 counts that element's sites, in the structure's order.", "The formation energy is relative to rhombohedral Bi, ω-Ti (lower in r²SCAN than its usual form) and O₂ molecules.", "The relaxed crystal is itself among the listed phases, one from the Materials Project.", "With spin–orbit coupling a gap in r²SCAN is usually too narrow, so it needn't be nearer the real one than the gap without."], "values": {"formation_energy_eV_per_atom": -2.377, "energy_above_hull_meV_per_atom": 56, "cohesive_energy_eV_per_atom": 5.45, "band_gap_eV": 3.06, "gap_is_direct": true, "least_direct_gap_eV": 3.06, "density_g_per_cm3": 7.56, "volume_Å3_per_atom": 12.5, "magnetic_order": "none", "formation_energy_with_spin_orbit_eV_per_atom": -2.28, "band_gap_with_spin_orbit_eV": 2.63, "least_direct_gap_with_spin_orbit_eV": 2.63, "dimensions_of_bonding": 3, "is_polar": false, "nearest_neighbours_Å": {"Ti–O": 1.98, "Bi–O": 2.23}, "neighbours": {"Bi": "8 O (2 at 2.23 and 6 at 2.58 Å, the nearest two 180° apart)", "Ti": "6 O at 1.98 Å [TiO₆ octahedron, angles 86 to 94°]", "O1": "4 Bi at 2.23 Å", "O2": "2 Ti at 1.98 Å (135° apart) and 2 Bi at 2.58 Å"}, "shortest_distances_of_other_pairs_Å": {"Bi–Bi": 3.65, "Bi–Ti": 3.65, "Ti–Ti": 3.65}, "lowest_mixture_of_other_formulas": [{"formula": "Bi4Ti3O12", "space_group": "Aea2", "share_of_atoms": 0.691, "formation_energy_eV_per_atom": -2.29, "structure_is_from": "the Materials Project"}, {"formula": "Bi2Ti4O11", "space_group": "C2/c", "share_of_atoms": 0.309, "formation_energy_eV_per_atom": -2.752, "structure_is_from": "the Materials Project"}], "energy_above_that_mixture_meV_per_atom": 56}, "measured": ["Measured: band gap 2.8 eV (pyrochlore, approximate).", "Measured: band gap 2.9 eV (powder).", "Measured: band gap 3.0 eV."], "structure": {"origin_choice": 2, "cell": {"a": 10.322}, "sites": [["Bi", "16c", 0, 0, 0], ["Ti", "16d", 0.5, 0.5, 0.5], ["O", "8a", 0.125, 0.125, 0.125], ["O", "48f", 0.4264, 0.125, 0.125]], "relaxed_in": "r²SCAN", "before_relaxation": {"source": "a calculated one from the Materials Project", "space_group": "Fd-3m", "origin_choice": 2, "cell": {"a": 10.413}, "sites": [["Bi", "16c", 0, 0, 0], ["Ti", "16d", 0.5, 0.5, 0.5], ["O", "8a", 0.125, 0.125, 0.125], ["O", "48f", 0.4262, 0.125, 0.125]]}}, "notes_on_the_results": {"notes": ["Through its 8 O, Bi shares edges with 6 Bi and 6 Ti. Through its 6 O, Ti shares edges with 6 Bi, and corners with 6 Ti (Ti–O–Ti 135°).", "Another structure of this formula, one from the Materials Project in space group Pna2_1, lies 38 meV per atom below the crystal. That structure has a formation energy of −2.415 eV per atom and 13.0 Å³ per atom, and is listed with 44 atoms in its primitive cell. On its own mesh of k-points, that structure's gap is 2.9 eV in r²SCAN.", "No moments survive from a start with parallel spins.", "The band gap is direct, at X.", "Without spin–orbit coupling, a wide gap in r²SCAN of an oxide of Bi is typically within about 10% of the measured edge of absorption."]}, "run_times": {"relaxation_and_ground_state": ["The learned potential PET-MAD, first guess at the structure, which DFT may not use (22 atoms): 16 s on 4 vCPUs (AMD EPYC).", "r²SCAN single point, 3 runs (22 atoms): from 6 s (3×3×3 k-mesh) to 9 s (4×4×4 k-mesh, spin-polarised) on 4 vCPUs, summing to 23 s.", "r²SCAN relaxation (22 atoms, 4×4×4 k-mesh, 6 steps): 9 s on 4 vCPUs (AMD EPYC).", "r²SCAN single point with band energies, 2 runs (22 atoms, 4×4×4 k-mesh): 10 s (bands at 7 k-points) and 15 s (bands at 22 k-points) on 4 vCPUs (Intel Xeon).", "r²SCAN+SOC single point with band energies (22 atoms, 3×3×3 k-mesh, bands at 6 k-points): 16 s on 4 vCPUs (Intel Xeon 6975P-C).", "r²SCAN+SOC single point with band energies (22 atoms, 3×3×3 k-mesh, with a search for the band edges over many further k-points): 3 s on one H100 GPU.", "Together these used 5.9 vCPU-minutes and 3 s of an H100."]}}